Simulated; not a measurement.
{"formula": "Pd7SbP2", "space_group": "I4/mmm", "property": "Mössbauer parameters", "of": {"nucleus": "121Sb"}, "method": {"name": "r²SCAN", "program": "dft", "known_error": "In our tests its isomer shifts missed 16 measured ones by 0.5 mm/s on average, and its quadrupole couplings missed 83 measured ones of various elements, three of them Sb's, by 10% in the median."}, "notes": ["The parameters are for atoms at rest. Velocities are for the γ ray of 37.13 keV. The coupling is eQVzz, for the ground level's tabulated quadrupole moment Q of −543 mb (Stone, IAEA, INDC(NDS)-0833, 2021).", "The isomer shift is against InSb, from the density at the nucleus by a straight line that is fitted to the measured shifts of 16 sites. In our tests that line put InSb itself at +0.47 mm/s, and not at zero. How well it ranks similar crystals hasn't been tested.", "Spin–orbit coupling is left out, which can move the gradients at and beside Sb. In our tests it moved some heavy elements' by next to nothing, and Bi's in Bi₂Se₃ by over half."], "structure": {"cell": {"a": 4.006, "c": 19.51}, "sites": [["Pd", "2a", 0, 0, 0], ["Pd", "4d", 0, 0.5, 0.25], ["Pd", "8g", 0, 0.5, 0.1071], ["Sb", "2b", 0, 0, 0.5], ["P", "4e", 0, 0, 0.1739]], "relaxed_in": "r²SCAN", "starting_structure": "a calculated one from the Alexandria database"}, "values": {"sites": {"Sb": {"isomer_shift_mm_per_s": 0.55, "quadrupole_coupling_mm_per_s": -2.46, "Vzz_1e21_V_per_m2": 5.61, "asymmetry": 0, "Vzz_axis": "along c"}}}, "ground_state": {"method": "r²SCAN", "program": "dft", "energy_above_hull_meV_per_atom": 20, "magnetic_order": "none"}, "notes_on_the_results": {"notes": ["By Löwdin's projections, Sb's valence shell holds 1.63 s and 3.33 p electrons, of which the p orbital along the axis of Vzz holds 1.10 electrons, and the two across it 1.11 each on average. These counts move charge from anions to cations, so they compare only between sites with like neighbours, and to about 0.03 electron. In our tests an imbalance of under 0.2 electron followed the gradient poorly. In a few test crystals an s electron was worth about −19 mm/s of shift, and a p electron +1."]}, "run_times": {"this_property": ["r²SCAN single point with electric field gradients, 2 runs (10 atoms): 12 s (1,600 k-points) and 15 s (2,700 k-points) on 16 vCPUs (AMD EPYC).", "r²SCAN single point (10 atoms, 576 k-points): 18 s on 4 vCPUs (AMD EPYC).", "Together these used 8.4 vCPU-minutes."]}}